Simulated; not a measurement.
{"formula": "Au3ScO6", "space_group": "P-1", "property": "point defect", "of": {"defect": "Cl on O's site", "site": ["O", "2i", 0.2393, 0.6884, 0.154]}, "method": {"name": "HSE06 supercell at one k-point, with the atoms held where r²SCAN left them after a search in PBEsol, and corrected for its size", "program": "VASP 6.6.1, with our DFT code for the band gap and the permittivities, and pydefect 0.10.1 for the correction"}, "notes": ["Only the nearest neighbours are listed, so longer bonds may be left out.", "The remaining notes are on the crystal's structure and ground state.", "In our tests on compounds of Rh, Ir, Pd, Pt or Au with oxygen or a halogen, the gap in r²SCAN was typically 30 to 50% narrower than HSE06's, which may itself be too wide."], "caution": "Some of these results are doubtful; see the notes after them.", "values": {"host_band_gap_eV": 2.54, "stable_charges": [1, 0], "transition_levels": [{"charges": "+1/0", "above_valence_band_eV": 1.74, "below_conduction_band_eV": 0.8}]}, "structure": {"cell": {"a": 4.367, "b": 5.727, "c": 5.832, "alpha": 67.9, "beta": 87.1, "gamma": 90.82}, "sites": [["Au", "1a", 0, 0, 0], ["Au", "1e", 0.5, 0.5, 0], ["Au", "1f", 0.5, 0, 0.5], ["Sc", "1g", 0, 0.5, 0.5], ["O", "2i", 0.1793, 0.1435, 0.6517], ["O", "2i", 0.2393, 0.6884, 0.154], ["O", "2i", 0.3172, 0.6549, 0.6745]], "relaxed_in": "r²SCAN", "starting_structure": "a guess, made by putting other elements into another crystal's structure, and relaxing or resizing it with learned potentials"}, "ground_state": {"method": "r²SCAN", "program": "our DFT code", "energy_above_hull_meV_per_atom": 0, "magnetic_order": "none"}, "notes_on_the_results": {"notes": ["Charges from +1 to −1 were calculated, in a supercell of 60 atoms whose images lie 9.6 Å apart. There, at one mean-value k-point, away from Γ, VASP relaxed 13 defect structures with PBEsol, and then, with r²SCAN, the best at each charge that the defect held. A relaxation stops, often at its first step in the second functional, once it is predicted to gain under 4 meV more in the first or 8 meV in the second, and that gain is counted. One that runs out of steps may have up to 50 meV left. The size correction (after Kumagai and Oba) uses a static permittivity of 9.4 to 12.9 by axis. Of three sites it is on the one that is lowest at a charge of +1, by 0.11 and 0.26 eV in PBEsol. Its other charges were started only there, and on another site its levels may differ.", "VASP then ran HSE06 on three of the defect's structures and on the perfect cell, with the atoms held. Those are the states that were stable in r²SCAN or might become so, and the hybrid hasn't tested any other charge. The valence-band top is the perfect cell's highest level, moved by r²SCAN's step from its k-point to the true top, and the gap of 2.5 eV is HSE06's by our DFT code. These values leave out spin–orbit coupling, which narrows the ground state's gap by 0.02 eV.", "As the Fermi level rises through the gap, the defect's charge goes from +1 to 0. (+1/0) lies 1.74 eV above the valence-band top and 0.80 eV below the conduction-band bottom. No negative state was found to be stable in the gap (though the crossing (0/−1) lies only 0.04 eV inside the conduction band).", "Counting from the valence-band top, the study from r²SCAN's energies, in the same gap, has (+1/0) at 1.72 eV; (0/−1) at 2.25 eV.", "At a charge of +1, it has 2 Au at 2.25 Å, 1 Sc at 2.66 Å and 1 O at 2.68 Å, where O had 2 Au at 1.99 Å, 1 Sc at 2.11 Å and 1 O at 2.49 Å, and lies 0.5 Å off the site. At a charge of 0, with one unpaired electron and 45% of the atoms' spin on one Au, it has 2 Au at 2.23 to 2.30 Å and 1 Sc at 2.61 Å, where O had 2 Au at 1.99 Å and 1 Sc at 2.11 Å, and lies 0.4 Å off the site.", "HSE06 often makes so wide a gap too narrow, by a few tenths of an eV or, in the widest, by over 2 eV, so levels may lie further from one edge or both than is given, and one just inside the true gap may be missed."], "on_the_method": {"known_error": "Twenty donors' levels were 0.13 eV from measured ones on average, but the eight deeper than 0.1 eV were 0.3 off and the worst 1.2."}}, "run_times": {"this_property": ["Our DFT code, r²SCAN single point (10 atoms, 72 k-points): 9 s on 4 vCPUs (AMD EPYC).", "Our DFT code, HSE06 single point with band energies (10 atoms, 120 k-points, bands at 4 k-points): 76 s on 16 vCPUs (AMD EPYC).", "Our DFT code, r²SCAN single point with band energies (10 atoms, 140 k-points, bands at 4 k-points): 14 s on 4 vCPUs (AMD EPYC).", "Our DFT code, r²SCAN DFPT Γ-point phonons, permittivity and Born charges with their ground state (10 atoms, 180 k-points, further k-points of its own for the field's response): 63 s on 16 vCPUs (AMD EPYC).", "pydefect, finite-size charge corrections, 14 runs: 2 s each on 4 vCPUs (AMD EPYC), summing to 28 s.", "Its runs, timed or not, include those on the perfect crystal, and the semilocal search for the defect's structures."]}}